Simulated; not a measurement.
{"formula": "La2Pt3GeSi4", "space_group": "P-4m2", "property": "optical response and colour of a metal", "method": {"name": "r²SCAN", "program": "dft", "known_error": "In our tests on 21 metals, its reflectance near 633 nm missed the measured one by 4 percentage points in the median, but by 19 to 28 in copper, TiN and AuAl₂, and in an earlier test by 38 in VN."}, "notes": ["The spectrum is that of independent particles, without local fields or spin–orbit coupling. The free electrons' damping isn't calculated, but taken as 0.1 eV. The transitions between bands are smeared by 0.1 eV, and their lifetimes, which would smooth peaks and dips, are left out.", "A reflectance is a flat surface's at normal incidence, and the colour is that of its mirror reflection in daylight. They and ε are means over polarisations. The film is free-standing and has that mean ε, and the sunlight is AM1.5G. The sphere is far smaller than the wavelength, and a value for a range is a mean over photon energy.", "r²SCAN misplaces the f levels of La, so the transitions from or to them are unreliable.", "The lowest plasmon is taken as the first energy at which ε₁ rises through zero with an ε₂ under 2, or under 5 if that zero is sharp. The strongest peak of energy loss can lie far higher. Over 8 eV ε₁ often grazes zero, so the plasmon can be many eV wide, and another zero could have counted. Its energy hasn't been tested against measurement."], "values": {"unscreened_plasma_energy_of_free_electrons_eV": 3.88, "least_unscreened_plasma_energy_over_polarisations_eV": 2.52, "polarisation_of_plasmon_and_onset": "across c", "lowest_plasmon_eV": 16.0, "interband_onset_eV": null, "reflectance_percent": {"450 nm": 47, "550 nm": 50, "633 nm": 53, "650 nm": 53}, "permittivity_at_633_nm": {"ε1": 1.2, "ε2": 20}, "interband_ε2": {"0.5 eV": 67, "0.75 eV": 45, "1 eV": 30, "1.25 eV": 24, "1.5 eV": 19, "2 eV": 19, "3 eV": 15, "5 eV": 8.7}, "colour_CIELAB": {"L*": 77, "a*": 1, "b*": 4, "C*": 4}, "sunlight_absorbed_by_an_opaque_piece_percent": 44, "daylight_through_a_10_nm_film_percent": 26, "width_of_hyperbolic_range_eV": 0.0, "absorption_of_a_small_sphere_in_water_um2_per_um3": {"400 to 700 nm": 15, "700 to 1350 nm": 5.7}, "mean_interband_ε2_from_800_to_2500_nm": 34}, "structure": {"cell": {"a": 4.345, "c": 9.794}, "sites": [["La", "2g", 0, 0.5, 0.253], ["Pt", "1a", 0, 0, 0], ["Pt", "2g", 0, 0.5, 0.6183], ["Ge", "1b", 0.5, 0.5, 0], ["Si", "1c", 0.5, 0.5, 0.5], ["Si", "1d", 0, 0, 0.5], ["Si", "2g", 0, 0.5, 0.8663]], "relaxed_in": "r²SCAN", "starting_structure": "a calculated one from the Alexandria database"}, "ground_state": {"method": "r²SCAN", "program": "dft", "energy_above_hull_meV_per_atom": 20, "magnetic_order": "none"}, "notes_on_the_results": {"notes": ["The free electrons' plasma energy is 3.88 eV (4.4 across c and 2.5 along c). The plasmon is given for light polarised across c, where the crystal conducts best. That polarisation's ε₁ first rises through zero at 2.43 eV, but with an ε₂ of 15 that is too damped to count as a plasmon. The lowest zero that is sharp, or has little loss, is the plasmon at 16.00 eV.", "For light polarised across c, the ε₂ of the transitions between bands is already over 1 at 0.3 eV, the lowest energy that is looked at, so no onset is given. A clear window, in which it stays under 1 just above the plasmon, is looked for only where the plasmon lies under 5 eV.", "At 633 nm, by axis, ε is −1.5 + 20i across c and 6.5 + 20i along c. Depending on the polarisation, it reflects 55% across c and 50% along c, a contrast of 5 points.", "The absorption of a small sphere of it in water has no strong, clear peak between 0.5 and 5 eV, but rises to 55 μm² per μm³ by 5 eV. The sphere's plasmon needs ε₁ near −3.5 and a small ε₂.", "From 0.94 eV to 2.42 eV, ε₁ is negative for one polarisation and positive for another, and that is the widest of several such stretches. But to count as hyperbolic it has to be larger in size than ε₂ in both, and no such range is 0.05 eV wide. Within that stretch it comes nearest at 1.40 eV, where ε is −6.2 + 23i across c and 4.7 + 17i along c."]}, "run_times": {"this_property": ["r²SCAN single point with independent-particle optics (10 atoms, 294 k-points, 147-point k-mesh for the optics, 148 bands, k·p interpolation between the k-points): 88 s on 4 vCPUs (AMD EPYC)."]}}